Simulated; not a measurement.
{"formula": "CaTiRh", "space_group": "P4/nmm", "property": "electric field gradients and quadrupole couplings", "method": {"name": "r²SCAN", "program": "dft", "known_error": "In our tests on 74 crystals, 83 quadrupole couplings of various elements lay typically 10% from the measured ones, and within 25% four times in five, though small ones can be far off."}, "notes": ["The gradients are for atoms at rest. Vzz is the tensor's principal value of largest size. A coupling is the size of eQVzz/h, for the isotope's tabulated quadrupole moment Q (Stone, IAEA, INDC(NDS)-0833, 2021)."], "caution": "Some of these results are doubtful; see the notes after them.", "values": {"sites": {"Ca": {"Vzz_1e21_V_per_m2": -0.71, "asymmetry": 0.0, "isotope": "43Ca", "quadrupole_coupling_size_MHz": 0.703, "highest_NQR_line_MHz": 0.151}, "Ti": {"Vzz_1e21_V_per_m2": 2.74, "asymmetry": 0.0, "Vzz_axis": "along c", "isotope": "49Ti", "quadrupole_coupling_size_MHz": 16.4, "highest_NQR_line_MHz": 3.51}, "Rh": {"Vzz_1e21_V_per_m2": -7.31, "asymmetry": 0.0}}}, "structure": {"origin_choice": 2, "cell": {"a": 4.283, "c": 7.281}, "sites": [["Ca", "2c", 0.25, 0.25, 0.3529], ["Ti", "2a", 0.75, 0.25, 0], ["Rh", "2c", 0.25, 0.25, 0.8202]], "relaxed_in": "r²SCAN", "starting_structure": "a calculated one from the Alexandria database"}, "ground_state": {"method": "r²SCAN", "program": "dft", "energy_above_hull_meV_per_atom": 37, "magnetic_order": "none"}, "notes_on_the_results": {"notes": ["At Ca and Rh, a coarser mesh of k-points may change the gradient by up to a quarter, or by 0.04 × 10²¹ V/m² where it is small."]}, "run_times": {"this_property": ["r²SCAN single point with electric field gradients (6 atoms, 3,072 k-points): 11 s on 16 vCPUs (AMD EPYC).", "r²SCAN single point with electric field gradients (6 atoms, 1,440 k-points): 21 s on 4 vCPUs (AMD EPYC).", "Together these used 4.3 vCPU-minutes."]}}